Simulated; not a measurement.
{"formula": "Ba2SrMoO6", "space_group": "C2/m", "property": "electric field gradients and quadrupole couplings", "method": {"name": "r²SCAN", "program": "dft", "known_error": "In our tests on 74 crystals, 83 quadrupole couplings of various elements lay typically 10% from the measured ones, and within 25% four times in five, though small ones can be far off."}, "notes": ["The gradients are for atoms at rest. Vzz is the tensor's principal value of largest size. A coupling is the size of eQVzz/h, for the isotope's tabulated quadrupole moment Q (Stone, IAEA, INDC(NDS)-0833, 2021). A site's number counts its element's sites in the structure's order.", "The remaining notes are on the crystal's structure and ground state.", "The gap in r²SCAN is typically 20 to 30% too narrow, by our tests."], "caution": "Some of these results are doubtful; see the notes after them.", "structure": {"cell": {"a": 10.422, "b": 6.023, "c": 6.133, "beta": 124.99}, "sites": [["Ba", "4i", 0.2476, 0, 0.7404], ["Sr", "2a", 0, 0, 0], ["Mo", "2d", 0, 0.5, 0.5], ["O", "4i", 0.2818, 0, 0.209], ["O", "8j", 0.0407, 0.2747, 0.3238]], "relaxed_in": "r²SCAN", "starting_structure": "a calculated one from the Alexandria database"}, "values": {"sites": {"Ba": {"Vzz_1e21_V_per_m2": -6.18, "asymmetry": 0.81, "isotope": "137Ba", "quadrupole_coupling_size_MHz": 35.2, "highest_NQR_line_MHz": 19.5}, "Sr": {"Vzz_1e21_V_per_m2": -2.78, "asymmetry": 0.52, "isotope": "87Sr", "quadrupole_coupling_size_MHz": 20.5, "highest_NQR_line_MHz": 3.34}, "Mo": {"Vzz_1e21_V_per_m2": 0.82, "asymmetry": 0.78, "isotope": "95Mo", "quadrupole_coupling_size_MHz": 0.434, "highest_NQR_line_MHz": 0.119}, "O1": {"Vzz_1e21_V_per_m2": -0.88, "asymmetry": 0.77, "Vzz_axis": "at 59° to its shortest bond (to Mo)", "isotope": "17O", "quadrupole_coupling_size_MHz": 0.544, "highest_NQR_line_MHz": 0.149}, "O2": {"Vzz_1e21_V_per_m2": -0.61, "asymmetry": 0.84, "Vzz_axis": "at 39° to its shortest bond (to Mo)", "isotope": "17O", "quadrupole_coupling_size_MHz": 0.375, "highest_NQR_line_MHz": 0.102}}}, "ground_state": {"method": "r²SCAN", "program": "dft", "energy_above_hull_meV_per_atom": 0, "magnetic_order": "none"}, "notes_on_the_results": {"notes": ["By Löwdin's projections, O1's p orbital along the axis of Vzz holds 1.65 electrons, and the two across it 1.63 each on average; O2's p orbital along the axis of Vzz holds 1.65 electrons, and the two across it 1.64 each on average. These counts move charge from anions to cations, so they compare only between sites with like neighbours, and to about 0.03 electron. In our tests an imbalance of under 0.2 electron followed the gradient poorly.", "Where the asymmetry is near 1, Vzz's sign and axis say little."]}, "run_times": {"this_property": ["r²SCAN single point with electric field gradients (10 atoms, 6×6×6 k-mesh): 9 s on 4 vCPUs (AMD EPYC).", "r²SCAN single point (10 atoms, 6×6×6 k-mesh): 12 s on 4 vCPUs (AMD EPYC).", "Together these used 84 vCPU-seconds."]}}